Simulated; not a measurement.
{"formula": "Hf3Pd3Sb4", "space_group": "I-43d", "property": "spin–orbit splittings at the band edges", "method": {"name": "r²SCAN with spin–orbit coupling", "program": "dft", "known_error": "In our tests on 11 semiconductors with no atom heavier than tellurium, r²SCAN's split-off energies were typically 5% under the measured ones (in Carrier and Wei, arXiv:cond-mat/0403409), while its gaps are usually too narrow, and its spin splittings have had only one test against measurement (Sakano et al., arXiv:1205.3005)."}, "notes": ["The bands, and so the gap, were made self-consistent with spin–orbit coupling, with no atom moved.", "Coordinates of k are in the reciprocal axes of the conventional cell."], "caution": "The crystal's structure or ground state is in some doubt; see the notes after the results.", "structure": {"cell": {"a": 9.375}, "sites": [["Hf", "12a", 0.375, 0, 0.25], ["Pd", "12b", 0.875, 0, 0.25], ["Sb", "16c", 0.09, 0.09, 0.09]], "relaxed_in": "r²SCAN", "starting_structure": "a calculated one from the Alexandria database"}, "values": {"r²SCAN_gap_without_the_coupling_eV": 0.81, "r²SCAN_gap_with_the_coupling_eV": 0.78, "valence_top_at": "near k = (0.43, 0.03, 0.01)", "conduction_bottom_at": "Γ", "valence_spin_splitting_meV": 6, "conduction_spin_splitting_meV": 0}, "ground_state": {"method": "r²SCAN", "program": "dft", "energy_above_hull_meV_per_atom": 91, "magnetic_order": "none"}, "notes_on_the_results": {"notes": ["Without the coupling, neither edge is a threefold level that lies clear of the other bands, so no split-off energy is given.", "Spins at the valence edge: the band's two branches lie 6.4 meV apart. The edge is a valley away from the k-points at which time reversal makes them meet, so it has no linear coefficient.", "Spins at the conduction edge: the band's two branches lie within 1 meV of each other. At Γ the level is fourfold, or nearly, so no one linear coefficient describes it.", "The remaining notes are on the crystal's structure and ground state.", "Without spin–orbit coupling, a narrow gap in r²SCAN of a compound of Sb, Te, Hg or Tl can be too wide as well as too narrow."]}, "run_times": {"this_property": ["r²SCAN+SOC single point with band energies (20 atoms, 32 k-points, with a search for the band edges over many further k-points): 4.0 min on 16 vCPUs (Intel Xeon)."]}}